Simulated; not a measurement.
{"material": "amorphous Ti₀.₈Ga₀.₂O₁.₆₃N₀.₁₈ on GaN", "family": "amorphous insulators on GaN and silicon carbide", "design": {"channel": "GaN", "host": "Ti", "guest": "Ga", "share": 0.2, "nitrogen": 0.1}, "what": "one cell of amorphous Ti₀.₈Ga₀.₂O₁.₆₃N₀.₁₈", "formula": "Ga8Ti32N8O64", "method": "Quenched from the melt with the learned potential PET-MAD, which also gave the vibrations, and relaxed with its cell in r²SCAN (our DFT code). The gap with vibrations is from one snapshot, so its difference from the gap at rest is noisy. A gap is at Γ. It passes over one filled level for every 20 anions, and up to as many empty ones that are spread over fewer than ten atoms. The number of empty levels that are passed over is 0 in r²SCAN, 1 in HSE06, and in dielectric-dependent PBE0 0 at rest and 0 in the snapshot. So those four gaps may not all end on the same level. With no empty level passed over in each, and the same filled ones, the gaps would be 2.77, 3.80, 4.31 and 4.17 eV. Our DFT code is version 0.2.0, and VASP is version 6.6.1, in our patched build r10. PET-MAD gives forces in two ways, as the gradient of its energy and by a quicker direct prediction, which needn't agree with it. This cell was quenched with the gradient, and the glasses in the method's own check against measurements with the direct forces. The optical permittivity is from r²SCAN in VASP.", "check_against_measurements": {"summary": "Barriers for holes were compared with 18 photoemission values from three groups, mostly of simple oxides on GaN. A change of insulator within one group's values was 0.63 eV off, against 1.03 eV for predicting no change, but among the metal oxides alone it was hardly better than predicting no change. Barriers for electrons failed the same check (1.6 eV off, no better than no change), and oxynitrides, the interface's own dipole and the other properties are unchecked.", "properties": {"barrier for holes": {"bar": "missed, with an error in a change of 0.63 eV, where 0.5 was allowed and predicting no change gives 1.03", "least_change_taken_as_resolved": "0.65 eV"}}, "failed": {"barrier for electrons": "an error in a change of 1.63 eV, against a bar of 0.50 and 1.60 for predicting no change"}}, "known_limit": "Against 12 measured cases on GaN and SiC, ten of this method's conduction edges were within about 0.8 eV, as often high as low. MgO's was about 3 eV too low, and that of an oxide of Al and Ti 1.5 eV too high. So a change in the barrier for electrons between insulators was no better than predicting none.", "caveats": ["By our own rule, a cell is partly crystallised if its cations' strongest Bragg peak is over half a perfect crystal's. Glassy ones have 0.15 to 0.4 of it, and some lie between.", "The hybrid's gaps of these glasses can miss those of real films by about 2 eV either way. Silica's is 9.9 eV against a measured 8.9 (Afanas'ev and Stesmans, 2000), and MgO's barriers on GaN are 2.3 eV for holes and 0.1 for electrons, against a measured 1.2 and 2.8 (Supardan and colleagues, 2019)."], "quench_ps": 13.8, "partly_crystallised": false, "density_g_cm3": 3.602, "optical_permittivity_zz": 4.513, "gap_ev": {"r2scan": 2.769, "hse06": 3.812, "dielectric_dependent_pbe0": 4.308, "dielectric_dependent_pbe0_with_vibrations": 4.168}, "cations": {"Ga": {"anions_around": 4.125, "median_bond_angstrom": 1.878}, "Ti": {"anions_around": 5.281, "median_bond_angstrom": 1.938}}, "largest_force_left_ev_angstrom": 0.033, "structure_from_learned_potential": {"lattice_angstrom": [[11.454, 0.0, 0.0], [0.0, 11.454, 0.0], [0.0, 0.0, 11.454]], "sites_fractional": [["N", 0.5816, 0.7691, 0.0259], ["O", 0.3164, 0.6198, 0.3088], ["O", 0.5333, 0.9609, 0.8625], ["Ti", 0.6528, 0.6361, 0.7758], ["Ti", 0.7729, 0.8144, 0.637], ["O", 0.0759, 0.3041, 0.6958], ["N", 0.2689, 0.1492, 0.0751], ["Ti", 0.024, 0.5091, 0.4307], ["Ti", 0.3683, 0.5028, 0.2047], ["O", 0.1472, 0.7291, 0.8946], ["Ga", 0.3461, 0.042, 0.1713], ["O", 0.6247, 0.9475, 0.3195], ["O", 0.5015, 0.1043, 0.6792], ["Ti", 0.3273, 0.5371, 0.4607], ["Ti", 0.6184, 0.9909, 0.7269], ["Ti", 0.5027, 0.226, 0.7964], ["Ti", 0.3255, 0.2702, 0.9823], ["O", 0.1568, 0.7755, 0.3875], ["Ti", 0.7196, 0.314, 0.3677], ["O", 0.1768, 0.5141, 0.4694], ["O", 0.3938, 0.3656, 0.0985], ["O", 0.0316, 0.0387, 0.7496], ["Ti", 0.7411, 0.3371, 0.7955], ["Ti", 0.2241, 0.814, 0.5291], ["O", 0.3353, 0.6844, 0.5349], ["O", 0.0336, 0.0895, 0.3167], ["O", 0.0096, 0.3741, 0.3312], ["Ga", 0.6307, 0.9853, 0.1665], ["O", 0.5744, 0.3656, 0.7513], ["O", 0.3693, 0.6069, 0.0514], ["O", 0.8238, 0.6885, 0.9909], ["O", 0.9742, 0.433, 0.5546], ["O", 0.0041, 0.1672, 0.5302], ["O", 0.6611, 0.1325, 0.0934], ["O", 0.542, 0.7246, 0.4412], ["Ti", 0.948, 0.2174, 0.3692], ["Ti", 0.049, 0.4359, 0.1776], ["O", 0.9787, 0.5829, 0.7477], ["O", 0.4498, 0.1548, 0.2398], ["O", 0.3984, 0.7592, 0.8619], ["O", 0.4732, 0.2049, 0.9583], ["Ti", 0.91, 0.9799, 0.0582], ["O", 0.0115, 0.6053, 0.2859], ["O", 0.5918, 0.2697, 0.4635], ["N", 0.6051, 0.8743, 0.6136], ["O", 0.5183, 0.5667, 0.2088], ["Ti", 0.1074, 0.9501, 0.3317], ["Ti", 0.6665, 0.819, 0.3959], ["O", 0.1911, 0.5059, 0.1731], ["O", 0.2489, 0.9659, 0.2687], ["Ti", 0.4649, 0.2634, 0.3752], ["O", 0.3672, 0.9013, 0.5708], ["O", 0.6959, 0.788, 0.8137], ["O", 0.5395, 0.5535, 0.8905], ["O", 0.7574, 0.5175, 0.8388], ["Ga", 0.2113, 0.2577, 0.7522], ["Ti", 0.7325, 0.8155, 0.9777], ["N", 0.7958, 0.995, 0.9273], ["Ga", 0.6783, 0.5691, 0.2565], ["O", 0.2908, 0.9049, 0.9963], ["N", 0.7442, 0.6535, 0.6393], ["Ti", 0.8132, 0.5251, 0.9934], ["O", 0.7792, 0.9872, 0.6959], ["O", 0.3027, 0.5433, 0.8057], ["O", 0.801, 0.4056, 0.6606], ["O", 0.8348, 0.2695, 0.4813], ["O", 0.1465, 0.7728, 0.6513], ["O", 0.0808, 0.2898, 0.1339], ["O", 0.2441, 0.1186, 0.6673], ["O", 0.5143, 0.6335, 0.6844], ["Ti", 0.4308, 0.469, 0.738], ["Ti", 0.2957, 0.656, 0.9105], ["Ti", 0.8769, 0.5499, 0.6357], ["Ti", 0.1417, 0.8574, 0.0169], ["O", 0.9362, 0.6356, 0.4937], ["O", 0.9198, 0.1403, 0.0349], ["Ga", 0.1007, 0.0703, 0.6088], ["Ti", 0.454, 0.8756, 0.9654], ["O", 0.6893, 0.5336, 0.0923], ["Ga", 0.3733, 0.065, 0.5813], ["O", 0.9203, 0.8173, 0.7249], ["Ti", 0.4821, 0.7603, 0.5804], ["O", 0.7501, 0.4681, 0.3539], ["O", 0.1423, 0.9632, 0.4968], ["O", 0.8229, 0.2206, 0.275], ["Ga", 0.0492, 0.7219, 0.7646], ["Ti", 0.9339, 0.2844, 0.6305], ["O", 0.9708, 0.8577, 0.2857], ["Ti", 0.9012, 0.7344, 0.3552], ["O", 0.0812, 0.9998, 0.0883], ["N", 0.5921, 0.3236, 0.2468], ["O", 0.7705, 0.9077, 0.1208], ["O", 0.7736, 0.3305, 0.9573], ["O", 0.3766, 0.1644, 0.4599], ["O", 0.8581, 0.228, 0.762], ["O", 0.6621, 0.1764, 0.8322], ["Ti", 0.7636, 0.1606, 0.969], ["O", 0.393, 0.4556, 0.5882], ["O", 0.9816, 0.8835, 0.9426], ["O", 0.1494, 0.7585, 0.1313], ["Ti", 0.5383, 0.6114, 0.0378], ["Ti", 0.1086, 0.1648, 0.0434], ["Ga", 0.1666, 0.6693, 0.2608], ["O", 0.8124, 0.834, 0.4778], ["O", 0.3819, 0.4132, 0.3486], ["O", 0.9468, 0.4843, 0.0659], ["Ti", 0.9086, 0.9622, 0.7997], ["O", 0.4781, 0.9622, 0.1115], ["N", 0.7485, 0.7136, 0.2978], ["N", 0.3592, 0.3145, 0.7965], ["O", 0.1651, 0.2452, 0.9128], ["Ti", 0.5308, 0.246, 0.1335]]}, "structure_after_r2scan": {"lattice_angstrom": [[11.478, 0.006, -0.157], [0.006, 11.227, 0.157], [-0.157, 0.157, 11.543]], "sites_fractional": [["N", 0.5768, 0.7654, 0.0215], ["O", 0.3192, 0.6239, 0.3076], ["O", 0.5387, 0.9695, 0.8743], ["Ti", 0.655, 0.6446, 0.7732], ["Ti", 0.7786, 0.8249, 0.6286], ["O", 0.0752, 0.2977, 0.6965], ["N", 0.2722, 0.147, 0.0777], ["Ti", 0.0216, 0.5079, 0.43], ["Ti", 0.3675, 0.5062, 0.2052], ["O", 0.1473, 0.7296, 0.8927], ["Ga", 0.35, 0.0361, 0.1763], ["O", 0.6308, 0.9539, 0.3186], ["O", 0.5012, 0.0991, 0.6867], ["Ti", 0.3286, 0.5333, 0.4594], ["Ti", 0.624, 0.9801, 0.7332], ["Ti", 0.5045, 0.2201, 0.8014], ["Ti", 0.329, 0.2708, 0.9826], ["O", 0.1481, 0.7731, 0.3887], ["Ti", 0.7176, 0.3107, 0.3711], ["O", 0.1766, 0.5105, 0.4633], ["O", 0.394, 0.3662, 0.0993], ["O", 0.0382, 0.0353, 0.7538], ["Ti", 0.7402, 0.3404, 0.7924], ["Ti", 0.2231, 0.8095, 0.5292], ["O", 0.3372, 0.6832, 0.5294], ["O", 0.0383, 0.0959, 0.3179], ["O", 0.0066, 0.3729, 0.3308], ["Ga", 0.6337, 0.984, 0.1652], ["O", 0.5725, 0.3638, 0.7513], ["O", 0.3668, 0.6058, 0.0451], ["O", 0.8067, 0.6851, 0.9758], ["O", 0.973, 0.4304, 0.5545], ["O", 0.0, 0.1597, 0.5349], ["O", 0.663, 0.1353, 0.0948], ["O", 0.5419, 0.7285, 0.4361], ["Ti", 0.9458, 0.2151, 0.3751], ["Ti", 0.0475, 0.4354, 0.1787], ["O", 0.9765, 0.5791, 0.744], ["O", 0.4521, 0.1512, 0.2455], ["O", 0.3957, 0.7707, 0.8532], ["O", 0.4759, 0.2058, 0.9632], ["Ti", 0.912, 0.975, 0.0631], ["O", 0.0075, 0.6079, 0.2853], ["O", 0.5927, 0.2632, 0.4654], ["N", 0.6079, 0.8799, 0.6067], ["O", 0.5171, 0.5706, 0.207], ["Ti", 0.1085, 0.9515, 0.33], ["Ti", 0.6692, 0.8183, 0.3919], ["O", 0.1891, 0.5079, 0.1794], ["O", 0.2517, 0.9629, 0.2741], ["Ti", 0.4652, 0.259, 0.3764], ["O", 0.3671, 0.8997, 0.5701], ["O", 0.6878, 0.8061, 0.8066], ["O", 0.5349, 0.5527, 0.8863], ["O", 0.7532, 0.5163, 0.8327], ["Ga", 0.2131, 0.2546, 0.7542], ["Ti", 0.7251, 0.8186, 0.9741], ["N", 0.7978, 0.9979, 0.9291], ["Ga", 0.6775, 0.5652, 0.2554], ["O", 0.2903, 0.9043, 0.9973], ["N", 0.7473, 0.6621, 0.6402], ["Ti", 0.8045, 0.512, 0.9926], ["O", 0.7809, 0.993, 0.6964], ["O", 0.3025, 0.548, 0.7971], ["O", 0.7956, 0.4059, 0.6551], ["O", 0.8327, 0.2649, 0.4863], ["O", 0.1484, 0.7657, 0.6512], ["O", 0.0841, 0.2922, 0.1329], ["O", 0.2466, 0.1152, 0.6705], ["O", 0.5183, 0.637, 0.6809], ["Ti", 0.4316, 0.4699, 0.7398], ["Ti", 0.2981, 0.6602, 0.9011], ["Ti", 0.8756, 0.5503, 0.6298], ["Ti", 0.1422, 0.8566, 0.0157], ["O", 0.9348, 0.6369, 0.4897], ["O", 0.9189, 0.1394, 0.0448], ["Ga", 0.104, 0.0645, 0.6115], ["Ti", 0.4525, 0.8785, 0.9656], ["O", 0.6861, 0.5263, 0.0939], ["Ga", 0.3744, 0.0648, 0.5863], ["O", 0.9223, 0.8211, 0.7261], ["Ti", 0.4837, 0.7653, 0.5724], ["O", 0.7538, 0.468, 0.3595], ["O", 0.1432, 0.9621, 0.4967], ["O", 0.8183, 0.2159, 0.2824], ["Ga", 0.0492, 0.7194, 0.7629], ["Ti", 0.9313, 0.28, 0.6328], ["O", 0.9677, 0.8669, 0.2742], ["Ti", 0.9028, 0.7384, 0.3487], ["O", 0.0842, 0.9981, 0.0897], ["N", 0.592, 0.3283, 0.248], ["O", 0.7679, 0.9024, 0.1189], ["O", 0.7747, 0.3367, 0.9587], ["O", 0.3731, 0.1648, 0.4625], ["O", 0.8603, 0.2298, 0.7698], ["O", 0.6645, 0.1796, 0.8372], ["Ti", 0.7657, 0.1617, 0.9739], ["O", 0.3954, 0.455, 0.5887], ["O", 0.9809, 0.8823, 0.946], ["O", 0.1466, 0.7575, 0.1322], ["Ti", 0.5351, 0.606, 0.0338], ["Ti", 0.1133, 0.1647, 0.0449], ["Ga", 0.1652, 0.6683, 0.2637], ["O", 0.8163, 0.8387, 0.4718], ["O", 0.3836, 0.4129, 0.3485], ["O", 0.942, 0.4896, 0.0676], ["Ti", 0.9114, 0.9652, 0.8039], ["O", 0.4794, 0.959, 0.1145], ["N", 0.7495, 0.7136, 0.2941], ["N", 0.3602, 0.3134, 0.7996], ["O", 0.1672, 0.2465, 0.9136], ["Ti", 0.5308, 0.2459, 0.1386]]}, "run_times": ["r²SCAN and HSE06 on the channel's crystal in our DFT code (4 atoms): 11 s on 16 vCPUs (Intel Xeon).", "melt and quench of the insulator on the channel with PET-MAD, 10 runs (289 atoms): 580 to 1,475 s each on 16 vCPUs (AMD EPYC, Intel Xeon).", "r²SCAN relaxation of the stack in our DFT code, 10 runs (379 atoms): 404 to 750 s each on 16 vCPUs (Intel Xeon).", "melt, quench and vibrations of the glass with PET-MAD, on its energy's gradient, 6 runs (112 atoms): 4,351 to 4,649 s each on 4 vCPUs (AMD EPYC).", "r²SCAN relaxation of the glass in our DFT code, 6 runs (112 atoms): 147 to 460 s each on 16 vCPUs (AMD EPYC, Intel Xeon).", "levels of the glass in our DFT code, once with HSE06 and twice with dielectric-dependent PBE0, 6 runs (112 atoms): 397 to 775 s each on 16 vCPUs (AMD EPYC, Intel Xeon).", "r²SCAN bands of the glass on 2×2×2 k-points in our DFT code (112 atoms): 45 s on 16 vCPUs (Intel Xeon)."]}